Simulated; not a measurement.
{"formula": "Ni6SnSb", "space_group": "P4/mmm", "property": "electric field gradients and quadrupole couplings", "method": {"name": "r²SCAN", "program": "our DFT code", "known_error": "In our tests on 74 crystals, 83 quadrupole couplings of various elements lay typically 10% from the measured ones, and within 25% four times in five, though small ones can be far off."}, "notes": ["The gradients are for atoms at rest. Vzz is the tensor's principal value of largest size. A coupling is the size of eQVzz/h, for the isotope's tabulated quadrupole moment Q (Stone, IAEA, INDC(NDS)-0833, 2021). A site's number counts its element's sites in the structure's order.", "Spin–orbit coupling is left out, which can move the gradients at and beside Sn and Sb. In our tests it moved some heavy elements' by next to nothing, and Bi's in Bi₂Se₃ by over half."], "caution": "Some of these results are doubtful; see the notes after them.", "values": {"sites": {"Ni1": {"Vzz_1e21_V_per_m2": -4.3, "asymmetry": 0.0, "isotope": "61Ni", "quadrupole_coupling_size_MHz": 16.8, "highest_NQR_line_MHz": 8.42}, "Ni2": {"Vzz_1e21_V_per_m2": -5.29, "asymmetry": 0.0, "isotope": "61Ni", "quadrupole_coupling_size_MHz": 20.7, "highest_NQR_line_MHz": 10.4}, "Ni3": {"Vzz_1e21_V_per_m2": -4.83, "asymmetry": 0.03, "isotope": "61Ni", "quadrupole_coupling_size_MHz": 18.9, "highest_NQR_line_MHz": 9.47}, "Sn": {"Vzz_1e21_V_per_m2": -0.17, "asymmetry": 0.0}, "Sb": {"Vzz_1e21_V_per_m2": 0.51, "asymmetry": 0.0, "Vzz_axis": "along c", "isotope": "121Sb", "quadrupole_coupling_size_MHz": 6.66, "highest_NQR_line_MHz": 2.0}}}, "structure": {"cell": {"a": 3.688, "c": 7.379}, "sites": [["Ni", "1a", 0, 0, 0], ["Ni", "1b", 0, 0, 0.5], ["Ni", "4i", 0, 0.5, 0.2517], ["Sn", "1c", 0.5, 0.5, 0], ["Sb", "1d", 0.5, 0.5, 0.5]], "relaxed_in": "r²SCAN", "starting_structure": "a calculated one from the Open Quantum Materials Database"}, "ground_state": {"method": "r²SCAN", "program": "our DFT code", "energy_above_hull_meV_per_atom": 13, "magnetic_order": "none"}, "notes_on_the_results": {"notes": ["By Löwdin's projections, Sb's p orbital along the axis of Vzz holds 1.18 electrons, and the two across it 1.20 each on average. These counts move charge from anions to cations, so they compare only between sites with like neighbours, and to about 0.03 electron. In our tests an imbalance of under 0.2 electron followed the gradient poorly.", "The gradient at Ni1, Ni2 and Ni3 is less sure than the known error says. In our repeats of gradients over 0.3 × 10²¹ V/m² that passed our other checks, our DFT code's and VASP's sizes differed by over a quarter at 17 of 48 sites of Ni and 12 of 44 of Ir, against 4% of all others.", "At Ni1, Ni2, Ni3 and Sn, a coarser mesh of k-points may change the gradient by up to a quarter, or by 0.04 × 10²¹ V/m² where it is small."]}, "run_times": {"this_property": ["Our DFT code, r²SCAN single point with electric field gradients (8 atoms, 3,872 k-points): 20 s on 16 vCPUs (AMD EPYC).", "Our DFT code, r²SCAN single point with electric field gradients (8 atoms, 1,728 k-points): 34 s on 4 vCPUs (AMD EPYC).", "Our DFT code, r²SCAN single point (8 atoms, 968 k-points): 32 s on 4 vCPUs (AMD EPYC).", "Together these used 9.7 vCPU-minutes."]}}